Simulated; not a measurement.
{"formula": "Rb2CrCl5·H2O", "space_group": "Pnma", "property": "electric field gradients and quadrupole couplings", "method": {"name": "r²SCAN+U (U = 1 eV on Cr)", "program": "dft", "known_error": "In our tests on 74 crystals, none a known magnet or with a U, 83 quadrupole couplings lay typically 10% from the measured ones, but small ones can be far off, and in four salts with nearly degenerate d orbitals Fe's Mössbauer splittings were mostly 1.6 to 3 times too large."}, "notes": ["The gradients are for atoms at rest. Vzz is the tensor's principal value of largest size. A coupling is the size of eQVzz/h, for the isotope's tabulated quadrupole moment Q (Stone, IAEA, INDC(NDS)-0833, 2021). A site's number counts its element's sites in the structure's order.", "The gradients are those of the magnetic state, whose order, uneven filling of the orbitals or slight distortion can give a site a gradient or an asymmetry that the structure's symmetry forbids. Where it makes a site's atoms differ, the largest is given. An NQR line leaves out the hyperfine field of that order, which would split it.", "Our tests had no ²H. Where water or a CH₃, NH₃ or NH₄ group turns, a measured coupling is an average, and can be far smaller.", "The remaining notes are on the crystal's structure and ground state.", "In our tests on five chlorides and bromides, the gap in r²SCAN with a U was up to 1.5 eV too narrow.", "r²SCAN+U can choose the wrong magnetic order, or give one to a crystal that really has none."], "values": {"sites": {"Rb": {"Vzz_1e21_V_per_m2": 2.33, "asymmetry": 0.38, "isotope": "87Rb", "quadrupole_coupling_size_MHz": 7.53, "highest_NQR_line_MHz": 3.86}, "Cr": {"Vzz_1e21_V_per_m2": 1.32, "asymmetry": 0.05, "isotope": "53Cr", "quadrupole_coupling_size_MHz": 4.8, "highest_NQR_line_MHz": 2.4}, "O": {"Vzz_1e21_V_per_m2": -15.2, "asymmetry": 0.57, "isotope": "17O", "quadrupole_coupling_size_MHz": 9.4, "highest_NQR_line_MHz": 2.67}, "H": {"Vzz_1e21_V_per_m2": 3.63, "asymmetry": 0.13, "isotope": "2H", "quadrupole_coupling_size_MHz": 0.251, "highest_NQR_line_MHz": 0.197}, "Cl1": {"Vzz_1e21_V_per_m2": 11.5, "asymmetry": 0.13, "Vzz_axis": "towards a neighbouring Cr", "isotope": "35Cl", "quadrupole_coupling_size_MHz": 22.8, "highest_NQR_line_MHz": 11.4}, "Cl2": {"Vzz_1e21_V_per_m2": 11.4, "asymmetry": 0.02, "Vzz_axis": "towards a neighbouring Cr", "isotope": "35Cl", "quadrupole_coupling_size_MHz": 22.5, "highest_NQR_line_MHz": 11.3}, "Cl3": {"Vzz_1e21_V_per_m2": 11.4, "asymmetry": 0.02, "Vzz_axis": "towards a neighbouring Cr", "isotope": "35Cl", "quadrupole_coupling_size_MHz": 22.6, "highest_NQR_line_MHz": 11.3}, "Cl4": {"Vzz_1e21_V_per_m2": 11.8, "asymmetry": 0.22, "Vzz_axis": "towards a neighbouring Cr", "isotope": "35Cl", "quadrupole_coupling_size_MHz": 23.2, "highest_NQR_line_MHz": 11.7}}}, "structure": {"cell": {"a": 13.842, "b": 9.562, "c": 7.464}, "sites": [["Rb", "8d", 0.1493, 0.0019, 0.1391], ["Cr", "4c", 0.3963, 0.25, 0.1944], ["O", "4c", 0.0188, 0.25, 0.4561], ["H", "8d", 0.0351, 0.1674, 0.5269], ["Cl", "4c", 0.2585, 0.25, 0.3762], ["Cl", "4c", 0.2989, 0.25, 0.9351], ["Cl", "4c", 0.4925, 0.25, 0.4567], ["Cl", "8d", 0.0973, 0.5025, 0.6888]], "relaxed_in": "r²SCAN+U (U = 1 eV on Cr)", "starting_structure": "a measured one from the Crystallography Open Database"}, "ground_state": {"method": "r²SCAN+U", "program": "dft", "energy_above_hull_meV_per_atom": 0, "magnetic_order": "antiferromagnetic"}, "notes_on_the_results": {"notes": ["By Löwdin's projections, Cl1's p orbital along the axis of Vzz holds 1.73 electrons, and the two across it 1.94 each on average; Cl3's p orbital along the axis of Vzz holds 1.74 electrons, and the two across it 1.94 each on average; Cl4's p orbital along the axis of Vzz holds 1.72 electrons, and the two across it 1.93 each on average. These counts move charge from anions to cations, so they compare only between sites with like neighbours, and to about 0.03 electron. In our tests such counts followed large changes of a gradient, but not always those of about 10%."]}, "run_times": {"this_property": ["r²SCAN+U single point with electric field gradients (44 atoms, 54 k-points, spin-polarised): 1.7 min on 16 vCPUs (AMD EPYC).", "r²SCAN+U single point (44 atoms, 54 k-points, spin-polarised): 2.2 min on 16 vCPUs (AMD EPYC).", "Together these used 62 vCPU-minutes."]}}